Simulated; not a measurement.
{"formula": "Ba5SnGe2", "space_group": "I4/mcm", "property": "relaxed structure and formation energy", "method": {"name": "r²SCAN", "program": "dft", "known_error": "On alloys and other crystals with few anions or none in our tests, it missed measured formation enthalpies by 0.05 eV per atom and volumes by 1.5% on average. Its competing phases and elements may have used any of our builds. Put on one zero, their energies agreed within 0.13 meV per atom in nine of ten, but about one magnetic run in fifty ended in another state."}, "notes": ["A learned potential took the relaxation's first steps, and DFT finished it. No distortion of lower symmetry was looked for, except any that an order of spins or orbitals brings, so the crystal may be unstable against one.", "The values with spin–orbit coupling rest on a further run, with no atom moved. All the others leave it out.", "The hull is built from a list of measured and predicted phases of these elements, in the same method. Most of those were relaxed by a learned potential and then loosely by DFT, which in a few left the potential's cell as it was.", "The states at the Fermi level are averaged over about 0.1 eV.", "A label such as Ba1 counts that element's sites, in the structure's order.", "The formation energy is relative to bcc Ba, grey Sn and diamond Ge.", "Our list of phases has no other structure of this formula, so none was compared.", "r²SCAN puts grey tin, the reference for Sn, about 0.1 eV per atom too far below white tin, the metal (against the real difference in Mehl et al., arXiv:2010.07168). So a metal's formation energy can be about 0.1 eV too high for each Sn atom, as our fit to measured intermetallics also finds, with a wide scatter. That changes its energy above the hull only where elemental Sn is a competing phase."], "values": {"formation_energy_eV_per_atom": -0.712, "energy_above_hull_meV_per_atom": 0, "cohesive_energy_eV_per_atom": 3.36, "band_gap_eV": 0.0, "states_at_fermi_level_per_eV_per_atom": 0.24, "unenhanced_sommerfeld_coefficient_mJ_per_K2_per_mol_of_atoms": 0.57, "density_g_per_cm3": 4.91, "volume_Å3_per_atom": 40.22, "magnetic_order": "none", "formation_energy_with_spin_orbit_eV_per_atom": -0.713, "band_gap_with_spin_orbit_eV": 0.0, "states_at_fermi_level_with_spin_orbit_per_eV_per_atom": 0.24, "dimensions_of_bonding": 3, "is_polar": false, "nearest_neighbours_Å": {"Ge–Ge": 2.64, "Ba–Ge": 3.47, "Ba–Sn": 3.73}, "neighbours": {"Ba1": "4 Ge at 3.56 Å, 8 Ba at 3.95 Å and 2 Sn at 4.22 Å", "Ba2": "3 Ge (2 at 3.47 and 1 at 3.50 Å), 2 Sn at 3.73 Å and 9 Ba at 3.95 to 4.61 Å", "Sn": "10 Ba (8 at 3.73 and 2 at 4.22 Å)", "Ge": "1 Ge at 2.64 Å and 8 Ba (4 at 3.47, 2 at 3.50 and 2 at 3.56 Å)"}, "lowest_mixture_of_other_formulas": [{"formula": "Ba2Ge", "space_group": "Pnma", "share_of_atoms": 0.375, "formation_energy_eV_per_atom": -0.64, "structure_is_from": "the Materials Project"}, {"formula": "Ba2Sn", "space_group": "Pnma", "share_of_atoms": 0.375, "formation_energy_eV_per_atom": -0.769, "structure_is_from": "the Materials Project"}, {"formula": "BaGe", "space_group": "Cmcm", "share_of_atoms": 0.25, "formation_energy_eV_per_atom": -0.719, "structure_is_from": "the Materials Project"}], "energy_above_that_mixture_meV_per_atom": -4}, "structure": {"cell": {"a": 8.736, "c": 16.863}, "sites": [["Ba", "4c", 0, 0, 0], ["Ba", "16l", 0.1805, 0.6805, 0.1367], ["Sn", "4a", 0, 0, 0.25], ["Ge", "8h", 0.3932, 0.8932, 0]], "relaxed_in": "r²SCAN", "before_relaxation": {"source": "a calculated one from the Alexandria database", "space_group": "I4/mcm", "cell": {"a": 8.738, "c": 17.075}, "sites": [["Ba", "4c", 0, 0, 0], ["Ba", "16l", 0.1791, 0.6791, 0.1385], ["Sn", "4a", 0, 0, 0.25], ["Ge", "8h", 0.3927, 0.8927, 0]]}}, "notes_on_the_results": {"notes": ["The relaxed crystal is itself among the listed phases, one from Alexandria.", "No moments survive from a start with parallel spins.", "It has no gap, as the valence and conduction bands overlap, by at least 0.22 eV.", "With spin–orbit coupling it has no gap, as the valence and conduction bands overlap by at least 0.20 eV. Without it there is none, as they overlap by at least 0.22 eV. The two overlaps come from different k-points, so a change in them needn't all be the coupling's."]}, "run_times": {"relaxation_and_ground_state": ["The learned potential PET-MAD, first guess at the structure, which DFT may not use (16 atoms): 9 s on 4 vCPUs (AMD EPYC).", "r²SCAN single point, 2 runs (16 atoms): 16 s (75 k-points, light settings) and 25 s (16 k-points, spin-polarised) on 4 vCPUs (AMD EPYC).", "r²SCAN single point (16 atoms, 75 k-points, spin-polarised, light settings): 10 s on 16 vCPUs (AMD EPYC).", "r²SCAN relaxation, 2 runs (16 atoms): 12 s (147 k-points, 2 steps) and 15 s (75 k-points, 5 steps) on 16 vCPUs (AMD EPYC).", "r²SCAN single point with band energies, 2 runs (16 atoms, 75 k-points): 23 s (bands at 61 k-points) and 34 s (bands at 114 k-points) on 16 vCPUs (AMD EPYC).", "r²SCAN single point with band energies (16 atoms, 75 k-points, bands at 7 k-points): 25 s on 4 vCPUs (AMD EPYC).", "r²SCAN single point with density of states (16 atoms, 32 k-points, 256-point k-mesh for the density of states): 12 s on 16 vCPUs (AMD EPYC).", "r²SCAN+SOC single point with density of states (16 atoms, 32 k-points, 256-point k-mesh for the density of states): 30 s on 16 vCPUs (AMD EPYC).", "r²SCAN+SOC single point with band energies (16 atoms, 32 k-points, bands at 8 k-points): 19 s on 16 vCPUs (AMD EPYC).", "Together these used 46 vCPU-minutes."]}}